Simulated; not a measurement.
{"formula": "CuP2", "space_group": "P2_1/c", "property": "the gap's shift by zero-point motion and by warming, and its slope", "method": {"name": "the gap with temperature, starting from the crystal as relaxed in r²SCAN", "program": "VASP 6.6.1; our DFT code; the learned potential PET-OMAD; the learned potential PET-MAD", "settings": {"functional": "r2SCAN"}, "run_in": "r²SCAN", "by_quantity": ["band gap: r²SCAN's gap plus its shift to 300 K, by r²SCAN's harmonic phonons, and in part a learned potential's expansion of a structure that it relaxed and DFT didn't", "slope of the gap with temperature, zero-point shift of the gap: r²SCAN's harmonic phonons, and in part a learned potential's expansion of a structure that it relaxed and DFT didn't"], "in_general": "Second-order perturbation theory (Allen, Heine and Cardona, non-adiabatic) shifts the ground state's band edges by PBEsol's or r²SCAN's harmonic phonons, corrected for long polar waves. Thermal expansion comes from a learned potential, which relaxes the crystal itself, and its effect from the ground state's method. Anharmonicity, spin–orbit coupling and excitons are omitted. PBE's zero-point shifts mostly lie within 25% of measured ones (Miglio and others, 2020), and slopes are usually too gentle. A run that names no functional takes r²SCAN where the tool allows that for the crystal, and otherwise PBEsol. In our tests on 15 crystals, r²SCAN's zero-point shifts were 40% over measured ones at the median. PBEsol's shifts are ABINIT's or Quantum ESPRESSO 7.5's, with our own pseudopotentials. r²SCAN's are VASP's, from displaced supercells. Our scripts join the sums and work out α, the expansion, supercells' force constants and, outside ABINIT, the longest waves."}, "structure": {"cell": {"a": 5.769, "b": 4.793, "c": 7.506, "beta": 112.53}, "sites": [["Cu", "4e", 0.1459, 0.0398, 0.42], ["P", "4e", 0.2448, 0.7202, 0.6996], ["P", "4e", 0.4072, 0.1164, 0.0807]], "relaxed_in": "r²SCAN", "starting_structure": "a measured one from the Crystallography Open Database"}, "values": {"zero-point_shift_of_the_gap_with_r²SCAN's_phonons_in_meV": -58, "shift_of_the_gap_at_300_K_from_the_static_crystal's_with_r²SCAN's_phonons_in_meV": -101, "change_of_the_gap_with_temperature_near_300_K_with_r²SCAN's_phonons_in_meV/K": -0.242, "change_of_the_gap_with_temperature_near_300_K_at_a_fixed_lattice_with_r²SCAN's_phonons_in_meV/K": -0.234, "zero-point_shift_of_the_gap_at_a_fixed_lattice_with_r²SCAN's_phonons_in_meV": -54, "shift_of_the_gap_at_300_K_at_a_fixed_lattice_with_r²SCAN's_phonons_in_meV": -97, "band_gap_at_300_K_with_r²SCAN's_phonons_in_eV": 0.9, "Fröhlich_coupling_α_of_the_more_strongly_coupled_carrier_with_r²SCAN's_phonons": 0.0}, "notes_on_the_results": {"notes": ["The gap with temperature, by the non-adiabatic theory of Allen, Heine and Cardona in VASP, with r²SCAN's electrons and harmonic phonons in the ground state's own cell. Between the ground state's band edges this calculation has a gap of 1.03 eV.", "At a fixed lattice, zero-point motion moves the valence edge (at a point near k = (0.02, 0, −0.23)) by +13 meV and the conduction edge (at a point near k = (0.07, 0, 0.19)) by −41, and so the gap by −54. At 300 K these are +19, −78 and −97 meV.", "For comparison, the long-range field of polar phonons alone would bind a hole by 1 meV (α = 0.032, with ⟨√m⟩² = 0.49 electron masses), and an electron by 1 meV (α = 0.03, with ⟨√m⟩² = 0.48 electron masses). That is Fröhlich's αħω, with ε∞ = 14.5, ε₀ = 14.9 and a mean polar phonon of 25 meV. The Born charges and ε∞ are by perturbation theory in our DFT code, with r²SCAN.", "The phonons' mean energy is 32 meV. The atoms' root mean square displacements along one axis at 0 and 300 K are, in pm: P 4.6 and 7.5; Cu 4.9 and 10.3.", "The thermal expansion is by the quasi-harmonic approximation to first order, in the learned potential PET-OMAD, on a structure that the potential relaxed and DFT didn't. Put on the ground state's own cell, it changes the volume by +0.74% at 0 K and +1.40% at 300 K, by which temperature it has changed a by +0.41%, b by +0.38% and c by +0.63%. In r²SCAN that moves the gap by −4 and −4 meV, with a slope of −0.007 meV/K near 300 K. A second learned potential, PET-MAD, gives its own expansion, likewise of a structure that it relaxed, by which the gap in r²SCAN moves by −4 and −8 meV, with a slope of −0.018 meV/K. Such potentials' expansions are typically 10 to 20% off measurement, and they often err on which axis expands more.", "In all, the gap lies −58 meV from the static crystal's at 0 K, and −101 meV at 300 K. Near 300 K it changes by −0.242 meV/K: −0.234 by vibrations and −0.007 by expansion. With r²SCAN's static gap of 1.00 eV, that leaves 0.90 eV at 300 K.", "The phonons were calculated in one supercell, of 96 atoms and with one wave vector for its electrons, and interpolated to a mesh of 14×16×10, with a correction for longer polar waves. Halving that mesh moves the shifts at 0 and 300 K by 1 and 0 meV, and the slope by 0.01 meV/K. Another valley lies close to the valence edge, and may shift differently. The conduction edge's shift was taken 0.08 Å⁻¹ from it, at the nearest point that the sums' meshes hold, which makes it less sure."], "on_the_method": {"caveats": ["A second learned potential, PET-MAD, gives its own expansion, likewise of a structure that it relaxed, by which the gap in r²SCAN moves by −4 and −8 meV, with a slope of −0.018 meV/K. Such potentials' expansions are typically 10 to 20% off measurement, and they often err on which axis expands more."]}}, "run_times": {"this_calculation": ["Our DFT code, r²SCAN single point, 8 runs (12 atoms): from 11 s to 16 s (both of those: 200 k-points) on 4 vCPUs (AMD EPYC), summing to 1.8 min.", "Our DFT code, r²SCAN DFPT permittivity and Born charges with their ground state (12 atoms, 120 k-points, further k-points of its own for the field's response): 61 s on 16 vCPUs (AMD EPYC).", "The learned potential PET-OMAD, relaxation, and quasi-harmonic phonons in supercells (12-atom unit cell): 2.2 min on 4 vCPUs (AMD EPYC).", "Our DFT code, r²SCAN single point with band energies, 12 runs (12 atoms, 48 k-points): from 6 s (bands at 1 k-point) to 12 s (bands at 70 k-points) on 4 vCPUs (AMD EPYC), summing to 2.0 min.", "The learned potential PET-MAD, relaxation, and quasi-harmonic phonons in supercells (12-atom unit cell): 2.3 min on 4 vCPUs (AMD EPYC)."]}}